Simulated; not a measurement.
{"formula": "U3Si", "space_group": "I4/mcm", "property": "relaxed structure and ground state", "method": {"name": "rVV10", "program": "VASP 6.6.1", "in_general": "The crystal is relaxed with density functional theory in VASP, a plane-wave PAW code, using rVV10, a nonlocal van der Waals functional, with spin. DFT starts from a learned potential's guess (PET-MAD or PET-OMat) where that lies near the starting structure, and from the starting structure too where the guess goes far. A few collinear magnetic orders are tried wherever a moment survives, and the relaxation keeps the starting symmetry unless such an order lowers it. All this is at 0 K, for perfectly ordered crystals, without zero-point energy, spin–orbit coupling or a Hubbard U. VASP gives the energies, forces and stresses, and our own optimiser moves the atoms and the cell, with the stress corrected for the finite cutoff.", "caveats": ["Spin–orbit coupling, which is left out, splits the 5f bands of uranium, and DFT can miss strong correlation in them, so the real states at the Fermi level may be quite different."]}, "notes": ["Uranium has no stable isotope, so this crystal is radioactive."], "values": {"volume_Å3_per_atom": 20.31, "density_g_per_cm3": 15.17, "formation_energy_eV_per_atom": -0.265, "band_gap_eV": 0.0, "magnetic_order": "none"}, "structure": {"cell": {"a": 6.111, "c": 8.701}, "sites": [["U", "4b", 0, 0.5, 0.25], ["U", "8h", 0.2284, 0.7284, 0], ["Si", "4a", 0, 0, 0.25]], "relaxed_in": "rVV10", "starting_structure": "a measured one from the Crystallography Open Database", "before_relaxation": {"space_group": "I4/mcm", "cell": {"a": 6.033, "c": 8.69}, "sites": [["U", "4b", 0, 0.5, 0.25], ["U", "8h", 0.226, 0.726, 0], ["Si", "4a", 0, 0, 0.25]]}}, "measured": ["Measured at an unlisted temperature: a = 6.033 Å and c = 8.690 Å (Kimmel and Nadiv, Acta Crystallographica B 31, 1351, 1975; COD 2106537). The relaxed volume is 2.7% larger. In the measured cell, the relaxed fractional coordinates put every atom within 0.02 Å of its measured place."], "notes_on_the_results": {"notes": ["Relaxed U₃Si: space group I4/mcm, 8 atoms in the primitive cell, 20.31 Å³ per atom, 15.17 g/cm³", "Neighbours: U1 has 8 U (4 at 2.94 and 4 at 3.20 Å) and 4 Si at 3.06 Å [cuboctahedron]. U2 has 8 U (2 at 2.94, 4 at 3.07 and 2 at 3.20 Å) and 4 Si at 3.07 Å [cuboctahedron]. Si has 12 U (4 at 3.06 and 8 at 3.07 Å) [cuboctahedron].", "Formation energy: −0.265 eV per atom, from α-U (space group Cmcm) and Si (space group Fd-3m).", "Magnetism: no moments. No lower state came from starting with parallel spins.", "Band gap (rVV10): none, so it is a metal. The density of states at the Fermi level, averaged over about 0.1 eV, is 2.24 per eV per atom. Spin–orbit coupling, which is left out, splits the 5f bands of uranium, and DFT can miss strong correlation in them, so the real states at the Fermi level may be quite different."]}, "run_times": {"this_calculation": ["VASP, rVV10 single point, 4 runs (8 atoms): from 73 s (144 k-points, light settings) to 2.6 min (144 k-points, spin-polarised, light settings) on 16 vCPUs, summing to 7.2 min.", "The learned potential PET-OMat, finite-difference Hessian to precondition DFT's relaxation (8 atoms): 11 s on 4 vCPUs (AMD EPYC).", "VASP, rVV10 relaxation (8 atoms, 5×5×5 k-mesh, 4 steps): 5.4 min on 16 vCPUs (AMD EPYC).", "VASP, rVV10 single point with band energies (8 atoms, 7×7×7 k-mesh, bands at 94 k-points): 3.1 min on 16 vCPUs (AMD EPYC).", "Together these used 4.2 vCPU-hours."]}}